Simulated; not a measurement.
{"formula": "Sc2HfAl", "space_group": "P4/mmm", "property": "relaxed structure and formation energy", "method": {"name": "r²SCAN", "program": "dft", "known_error": "On alloys and other crystals with few anions or none in our tests, it missed measured formation enthalpies by 0.05 eV per atom and volumes by 1.5% on average. Its competing phases and elements may have used any of our builds. Put on one zero, their energies agreed within 0.13 meV per atom in nine of ten, but about one magnetic run in fifty ended in another state."}, "notes": ["A learned potential took the relaxation's first steps, and DFT finished it. No distortion of lower symmetry was looked for, except any that an order of spins or orbitals brings, so the crystal may be unstable against one.", "The values with spin–orbit coupling rest on a further run, with no atom moved and the spins started along c. All the others leave it out.", "The hull is built from a list of measured and predicted phases of these elements, in the same method. Most of those were relaxed by a learned potential and then loosely by DFT, which in a few left the potential's cell as it was.", "In our tests the cohesive energies of 22 transition metals missed by 0.4 eV per atom on average, and a compound carries its elements' errors in proportion.", "The states at the Fermi level are averaged over about 0.1 eV.", "The formation energy is relative to hcp Sc (ferromagnetic in r²SCAN, unlike the real metal; the moments lower that metal by about 40 meV per Sc atom), hcp Hf and fcc Al.", "Our list of phases has no other structure of this formula, so none was compared."], "caution": "Some of these results are doubtful; see the notes after them.", "values": {"formation_energy_eV_per_atom": -0.198, "energy_above_hull_meV_per_atom": 86, "cohesive_energy_eV_per_atom": 4.7, "band_gap_eV": 0.0, "states_at_fermi_level_per_eV_per_atom": 0.91, "unenhanced_sommerfeld_coefficient_mJ_per_K2_per_mol_of_atoms": 2.15, "density_g_per_cm3": 5.8, "volume_Å3_per_atom": 21.15, "magnetic_order": "ferromagnetic", "kind_of_order_is_decided_in_this_method": false, "net_moment_μB_per_formula_unit": 1.65, "formation_energy_with_spin_orbit_eV_per_atom": -0.197, "band_gap_with_spin_orbit_eV": 0.0, "states_at_fermi_level_with_spin_orbit_per_eV_per_atom": 0.97, "dimensions_of_bonding": 3, "is_polar": false, "nearest_neighbours_Å": {"Hf–Al": 3.08, "Sc–Sc": 3.08}, "neighbours": {"Sc": "4 Sc at 3.08 Å, 4 Hf at 3.12 Å and 4 Al at 3.12 Å [cuboctahedron]", "Hf": "4 Al at 3.08 Å and 8 Sc at 3.12 Å [cuboctahedron]", "Al": "4 Hf at 3.08 Å and 8 Sc at 3.12 Å [cuboctahedron]"}, "lowest_mixture_of_other_formulas": [{"formula": "Sc3Al", "space_group": "P6_3/mmc", "share_of_atoms": 0.655, "formation_energy_eV_per_atom": -0.295, "structure_is_from": "the Materials Project"}, {"formula": "Hf4Al3", "space_group": "P6/mmm", "share_of_atoms": 0.201, "formation_energy_eV_per_atom": -0.446, "structure_is_from": "the Materials Project"}, {"formula": "ScHf15", "space_group": "P-6m2", "share_of_atoms": 0.144, "formation_energy_eV_per_atom": -0.004, "structure_is_by_analogy": true}], "energy_above_that_mixture_meV_per_atom": 86}, "structure": {"cell": {"a": 4.36, "c": 4.451}, "sites": [["Sc", "2e", 0, 0.5, 0.5], ["Hf", "1a", 0, 0, 0], ["Al", "1c", 0.5, 0.5, 0]], "relaxed_in": "r²SCAN", "before_relaxation": {"source": "a calculated one from the Alexandria database", "space_group": "P4/mmm", "cell": {"a": 4.346, "c": 4.42}, "sites": [["Sc", "2e", 0, 0.5, 0.5], ["Hf", "1a", 0, 0, 0], ["Al", "1c", 0.5, 0.5, 0]]}}, "notes_on_the_results": {"notes": ["The magnetic order is undecided, since the lowest states are too close to rank with confidence. DFT often gives a metal weak moments that the real one lacks, so this one's may not be real."]}, "run_times": {"relaxation_and_ground_state": ["The learned potential PET-MAD, first guess at the structure, which DFT may not use (4 atoms): 16 s on 4 vCPUs (AMD EPYC).", "r²SCAN single point, 15 runs: from 8 s (4 atoms, 360 k-points, light settings) to 37 s (8 atoms, 180 k-points, spin-polarised, light settings) on 4 vCPUs (Intel Xeon), summing to 5.5 min.", "r²SCAN single point (8 atoms, 1,210 k-points, spin-polarised): 20 s on 16 vCPUs (AMD EPYC).", "r²SCAN relaxation (4 atoms, 432 k-points, spin-polarised, 5 steps): 23 s on 4 vCPUs (Intel Xeon).", "r²SCAN relaxation (4 atoms, 2,420 k-points, spin-polarised, 4 steps): 19 s on 16 vCPUs (Intel Xeon).", "r²SCAN single point with band energies (4 atoms, 2,420 k-points, bands at 249 k-points, spin-polarised): 13 s on 16 vCPUs (Intel Xeon).", "r²SCAN single point with density of states (4 atoms, 13×13×13 k-mesh, spin-polarised): 11 s on 16 vCPUs (AMD EPYC).", "r²SCAN+SOC single point with density of states (4 atoms, 13×13×13 k-mesh): 26 s on 16 vCPUs (AMD EPYC).", "Together these used 48 vCPU-minutes."]}}